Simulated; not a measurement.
{"formula": "CaPt(PO4)2", "space_group": "P-3", "property": "band gap", "method": {"name": "HSE06, without phonons or spin–orbit coupling, but for the values that name the coupling", "program": "dft", "known_error": "We have no test on such crystals, and in our tests on nine compounds of Pd, Pt or Ir without moments, none an oxide, fluoride or chloride, HSE06 missed the measured gap by 0.3 eV on average, either way."}, "notes": ["If this gap lies between the filled and the empty d levels of Pt, excitations within that shell can absorb light far below it.", "HSE06's band edges were sought on its k-mesh, at points where the ground state's bands lie at or near their edges, and where its own levels pointed to a narrower gap. So a place that symmetry doesn't fix is usually taken from those bands, and is only rough.", "The change that spin–orbit coupling makes to the gap is from HSE06 made self-consistent with it.", "Coordinates of k are in the reciprocal axes of the conventional cell."], "structure": {"cell": {"a": 4.709, "c": 7.213}, "sites": [["Ca", "1a", 0, 0, 0], ["Pt", "1b", 0, 0, 0.5], ["P", "2d", "1/3", "2/3", 0.2553], ["O", "2d", "1/3", "2/3", 0.0465], ["O", "6g", 0.0369, 0.3375, 0.3206]], "relaxed_in": "r²SCAN", "starting_structure": "a calculated one from the Alexandria database"}, "values": {"band_gap_eV": 4.3, "gap_type": "indirect", "valence_top_at": "near k = (0.33, 0.33, 0.47)", "conduction_bottom_at": "near k = (0.18, 0.09, 0.38)", "least_direct_gap_eV": 4.45, "least_direct_gap_at": "near k = (0.4, −0.29, 0.28)", "band_gap_with_spin_orbit_eV": 4.31, "least_direct_gap_with_spin_orbit_eV": 4.41}, "ground_state": {"method": "r²SCAN", "program": "dft", "energy_above_hull_meV_per_atom": 62, "band_gap_eV": 2.99, "band_gap_with_spin_orbit_eV": 2.95, "magnetic_order": "none"}, "run_times": {"this_property": ["HSE06 single point with band energies, 2 runs (12 atoms): 11 s (24 k-points, bands at 3 k-points) and 18 s (81 k-points, bands at 8 k-points) on 16 vCPUs (AMD EPYC).", "HSE06+SOC single point with band energies (12 atoms, 24 k-points, bands at 3 k-points): 58 s on 16 vCPUs (AMD EPYC).", "Together these used 23 vCPU-minutes."]}}